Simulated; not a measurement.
{"material": "Os(0001) on NiGe(111) (MnP structure)", "family": "metal films on silicides and a germanide", "design": {"metal": "Os(0001)", "substrate": "NiGe(111)"}, "interface": "Os(0001) on NiGe(111) (MnP structure)", "metal_structure": "hcp", "model": "A clean film on a clean face, at 0 K. It is strained to a common cell with at least six of its atoms to a layer, and never to a smaller one or a multiple of that, even where the two lattices match, so it usually meets the face at many different sites. The work of adhesion is the work to part them, or twice the metal's surface energy if that is less. The contact angle follows from it by the Young–Dupré equation.", "method": "r²SCAN+rVV10 with PAW at 450 eV, in the DFT code. The learned potential PET-MAD searched for the face's reconstruction and the film's placing, and DFT relaxed the lowest that it found, with the ceramic's lower half held and the film's outer layers rigid. There is no dipole correction. Each material's crystal and surface energy, and an insulator's band edges, were calculated once beforehand, and aren't among this design's timed runs.", "check_against_measurements": {"summary": "No measurement of wetting was found for these crystals, so the values are unchecked. On insulating oxides and halides, the same method's changes were 0.73 J/m² off, against 0.84 for predicting none.", "properties": {}}, "known_limit": "The work to part is the strained film's, while the metal's surface energy is the unstrained one. The contact angle, the cap on the work of adhesion and any interface energy therefore mix the two, and may be biased where the strain changes the film's area by over 5%, as it does in this cell. The size of that bias wasn't calculated.", "work_of_adhesion_J_per_m2": 3.74, "work_to_part_J_per_m2": 3.74, "work_to_part_before_sides_relax_J_per_m2": 4.08, "work_to_part_by_PET_MAD_J_per_m2": 2.83, "given_back_as_sides_relax_J_per_m2": {"film": 0.05, "ceramic": 0.28}, "contact_angle_degrees": 88, "metal_surface_energy_J_per_m2": 3.64, "ceramic_surface_energy_mean_of_both_faces_J_per_m2": 1.65, "first_layer_above_highest_ceramic_atom_angstrom": 2.07, "first_layer_to_nearest_ceramic_atom": {"Os–Ge": {"least_angstrom": 2.45, "mean_angstrom": 2.56, "film_atoms": 20, "film_atoms_near_the_least": 20, "near_means_within_angstrom": 0.35}, "Os–Ni": {"least_angstrom": 2.59, "mean_angstrom": 3.05, "film_atoms": 20, "film_atoms_near_the_least": 11, "near_means_within_angstrom": 0.35}}, "in_the_top_angstrom_of_a_cell_of_the_bare_face": "3 Ge", "area_angstrom2": 122.4, "film_principal_strains": [0.0038, -0.0557], "angle_as_laid_between_film_shortest_in_plane_bond_and_face_shortest_repeat_degrees": 20.7, "k_mesh": [3, 2, 1], "crystals": ["NiGe is indexed in Pnma, with a = 5.301 Å, b = 3.433 Å, c = 5.782 Å, as DFT relaxed it. It started from the Crystallography Open Database's entry 9008935, which PET-MAD relaxed first."], "structure_relaxed_by_PET_MAD": {"cell_angstrom": [[-8.182, 6.46, 0.0], [-10.765, -6.46, 0.0], [0.0, 0.0, 28.504]], "elements": ["Ge", "Ge", "Ge", "Ni", "Ni", "Ni", "Ge", "Ge", "Ge", "Ge", "Ge", "Ge", "Ni", "Ni", "Ni", "Ge", "Ge", "Ge", "Ni", "Ni", "Ni", "Ni", "Ni", "Ni", "Ge", "Ge", "Ge", "Ni", "Ni", "Ni", "Ge", "Ge", "Ge", "Ge", "Ge", "Ge", "Ni", "Ni", "Ni", "Ge", "Ge", "Ge", "Ni", "Ni", "Ni", "Ni", "Ni", "Ni", "Ge", "Ge", "Ge", "Ni", "Ni", "Ni", "Ge", "Ge", "Ge", "Ge", "Ge", "Ge", "Ni", "Ni", "Ni", "Ge", "Ge", "Ge", "Ni", "Ni", "Ni", "Ni", "Ni", "Ni", "Ge", "Ge", "Ge", "Ni", "Ni", "Ni", "Ge", "Ge", "Ge", "Ge", "Ge", "Ge", "Ni", "Ni", "Ni", "Ge", "Ge", "Ge", "Ni", "Ni", "Ni", "Ni", "Ni", "Ni", "Os", "Os", "Os", "Os", "Os", "Os", "Os", "Os", "Os", "Os", "Os", "Os", "Os", "Os", "Os", "Os", "Os", "Os", "Os", "Os", "Os", "Os", "Os", "Os", "Os", "Os", "Os", "Os", "Os", "Os", "Os", "Os", "Os", "Os", "Os", "Os", "Os", "Os", "Os", "Os", "Os", "Os", "Os", "Os", "Os", "Os", "Os", "Os", "Os", "Os", "Os", "Os", "Os", "Os", "Os", "Os", "Os", "Os", "Os", "Os", "Os", "Os", "Os", "Os", "Os", "Os", "Os", "Os", "Os", "Os", "Os", "Os", "Os", "Os", "Os", "Os", "Os", "Os", "Os", "Os"], "positions_angstrom": [[-12.132, 2.986, 5.5], [-5.816, 2.986, 5.5], [-10.265, -3.475, 5.5], [-5.622, -1.825, 5.874], [-7.488, 4.635, 5.874], [-11.937, -1.825, 5.874], [-4.12, -0.046, 5.765], [-16.751, -0.046, 5.765], [-10.436, -0.046, 5.765], [-9.678, 5.435, 5.924], [-14.127, -1.025, 5.924], [-7.812, -1.025, 5.924], [-12.694, 0.759, 6.163], [-6.379, 0.759, 6.163], [-10.828, -5.702, 6.163], [-8.301, 2.28, 6.201], [-12.75, -4.18, 6.201], [-14.616, 2.28, 6.201], [-10.525, 1.978, 6.999], [-4.21, 1.978, 6.999], [-8.659, -4.482, 6.999], [-3.294, -1.88, 7.229], [-15.925, -1.88, 7.229], [-9.61, -1.88, 7.229], [-5.588, -2.216, 8.124], [-7.454, 4.244, 8.124], [-11.903, -2.216, 8.124], [-1.098, -0.646, 8.326], [-13.729, -0.646, 8.326], [-7.413, -0.646, 8.326], [-12.296, 1.18, 8.425], [-5.98, 1.18, 8.425], [-10.429, -5.28, 8.425], [-9.702, 0.144, 8.519], [-3.387, 0.144, 8.519], [-16.018, 0.144, 8.519], [-8.284, 1.981, 8.674], [-12.733, -4.479, 8.674], [-14.599, 1.981, 8.674], [-10.09, 3.539, 8.74], [-14.54, -2.922, 8.74], [-8.224, -2.922, 8.74], [-12.357, 3.192, 9.642], [-6.042, 3.192, 9.642], [-10.491, -3.268, 9.642], [-5.157, -0.655, 9.914], [-17.788, -0.655, 9.914], [-11.472, -0.655, 9.914], [-9.214, 5.457, 10.688], [-13.702, -1.035, 10.672], [-7.389, -1.002, 10.666], [-9.248, 0.425, 10.767], [-2.904, 0.452, 10.762], [-15.567, 0.411, 10.784], [-7.81, 2.31, 10.97], [-12.326, -4.076, 10.972], [-14.174, 2.302, 10.95], [-11.367, 1.333, 11.456], [-5.02, 1.304, 11.493], [-9.493, -5.116, 11.442], [-10.126, 3.257, 11.056], [-14.602, -3.206, 11.068], [-8.278, -3.188, 11.054], [-3.985, -1.852, 11.55], [-16.736, -1.898, 11.612], [-10.337, -1.85, 11.591], [-8.187, 4.166, 12.473], [-12.574, -2.201, 12.438], [-6.242, -2.246, 12.308], [-6.95, 0.574, 12.413], [-11.449, -5.746, 12.391], [-13.322, 0.576, 12.38], [-9.759, 0.175, 14.338], [-3.395, -0.026, 14.392], [-16.064, 0.049, 14.315], [-11.601, 1.622, 14.067], [-5.295, 1.421, 14.206], [-9.699, -4.866, 14.116], [-10.118, 3.491, 13.974], [-14.767, -3.048, 14.133], [-8.27, -2.96, 14.209], [-13.78, 2.385, 13.968], [-7.443, 2.272, 14.172], [-11.893, -3.994, 14.054], [-4.206, -2.223, 13.967], [-6.288, 4.302, 14.187], [-10.511, -2.11, 14.146], [-6.22, -0.893, 14.226], [-8.265, 5.836, 14.257], [-12.559, -0.649, 14.272], [-10.387, 5.409, 12.769], [-14.922, -1.196, 12.774], [-8.551, -1.128, 12.812], [-9.228, 1.734, 12.814], [-13.783, -4.738, 12.882], [-7.455, -4.698, 12.86], [-24.962, 2.782, 16.433], [-22.407, 3.739, 16.54], [-19.88, 4.693, 16.488], [-17.313, 5.65, 16.509], [-25.481, 0.203, 16.468], [-22.964, 1.164, 16.522], [-20.385, 2.12, 16.532], [-17.855, 3.081, 16.442], [-15.262, 4.077, 16.439], [-23.455, -1.44, 16.49], [-20.883, -0.443, 16.483], [-18.324, 0.528, 16.495], [-15.769, 1.482, 16.472], [-13.204, 2.446, 16.409], [-21.417, -3.048, 16.413], [-18.838, -2.073, 16.435], [-16.269, -1.122, 16.513], [-13.742, -0.154, 16.507], [-19.358, 7.288, 16.518], [-27.542, 1.794, 16.46], [-26.025, 1.629, 18.608], [-23.461, 2.595, 18.649], [-20.886, 3.553, 18.657], [-18.344, 4.516, 18.642], [-15.755, 5.495, 18.614], [-23.98, 0.004, 18.617], [-21.41, 0.96, 18.641], [-18.846, 1.936, 18.637], [-16.293, 2.922, 18.612], [-13.721, 3.871, 18.615], [-21.923, -1.618, 18.603], [-19.359, -0.656, 18.625], [-16.791, 0.334, 18.61], [-14.241, 1.31, 18.605], [-11.677, 2.265, 18.642], [-19.891, -3.231, 18.59], [-17.332, -2.263, 18.638], [-22.936, 5.177, 18.649], [-20.393, 6.136, 18.623], [-17.813, 7.099, 18.626], [-24.991, 2.789, 20.848], [-22.429, 3.758, 20.848], [-19.867, 4.727, 20.848], [-17.305, 5.696, 20.848], [-25.508, 0.205, 20.848], [-22.946, 1.174, 20.848], [-20.384, 2.143, 20.848], [-17.822, 3.112, 20.848], [-15.26, 4.081, 20.848], [-23.462, -1.41, 20.848], [-20.9, -0.441, 20.848], [-18.338, 0.528, 20.848], [-15.776, 1.497, 20.848], [-13.214, 2.466, 20.848], [-21.417, -3.025, 20.848], [-18.855, -2.056, 20.848], [-16.293, -1.087, 20.848], [-13.731, -0.118, 20.848], [-19.35, 7.311, 20.848], [-27.553, 1.82, 20.848], [-26.017, 1.604, 23.004], [-23.455, 2.573, 23.004], [-20.893, 3.542, 23.004], [-18.331, 4.512, 23.004], [-15.769, 5.48, 23.004], [-23.972, -0.011, 23.004], [-21.41, 0.958, 23.004], [-18.848, 1.927, 23.004], [-16.286, 2.896, 23.004], [-13.724, 3.865, 23.004], [-21.926, -1.626, 23.004], [-19.364, -0.657, 23.004], [-16.802, 0.312, 23.004], [-14.24, 1.281, 23.004], [-11.678, 2.25, 23.004], [-19.881, -3.241, 23.004], [-17.319, -2.272, 23.004], [-22.939, 5.158, 23.004], [-20.377, 6.126, 23.004], [-17.815, 7.096, 23.004]]}, "structure_relaxed_by_DFT": {"cell_angstrom": [[-8.182, 6.46, 0.0], [-10.765, -6.46, 0.0], [0.0, 0.0, 28.504]], "elements": ["Ge", "Ge", "Ge", "Ni", "Ni", "Ni", "Ge", "Ge", "Ge", "Ge", "Ge", "Ge", "Ni", "Ni", "Ni", "Ge", "Ge", "Ge", "Ni", "Ni", "Ni", "Ni", "Ni", "Ni", "Ge", "Ge", "Ge", "Ni", "Ni", "Ni", "Ge", "Ge", "Ge", "Ge", "Ge", "Ge", "Ni", "Ni", "Ni", "Ge", "Ge", "Ge", "Ni", "Ni", "Ni", "Ni", "Ni", "Ni", "Ge", "Ge", "Ge", "Ni", "Ni", "Ni", "Ge", "Ge", "Ge", "Ge", "Ge", "Ge", "Ni", "Ni", "Ni", "Ge", "Ge", "Ge", "Ni", "Ni", "Ni", "Ni", "Ni", "Ni", "Ge", "Ge", "Ge", "Ni", "Ni", "Ni", "Ge", "Ge", "Ge", "Ge", "Ge", "Ge", "Ni", "Ni", "Ni", "Ge", "Ge", "Ge", "Ni", "Ni", "Ni", "Ni", "Ni", "Ni", "Os", "Os", "Os", "Os", "Os", "Os", "Os", "Os", "Os", "Os", "Os", "Os", "Os", "Os", "Os", "Os", "Os", "Os", "Os", "Os", "Os", "Os", "Os", "Os", "Os", "Os", "Os", "Os", "Os", "Os", "Os", "Os", "Os", "Os", "Os", "Os", "Os", "Os", "Os", "Os", "Os", "Os", "Os", "Os", "Os", "Os", "Os", "Os", "Os", "Os", "Os", "Os", "Os", "Os", "Os", "Os", "Os", "Os", "Os", "Os", "Os", "Os", "Os", "Os", "Os", "Os", "Os", "Os", "Os", "Os", "Os", "Os", "Os", "Os", "Os", "Os", "Os", "Os", "Os", "Os"], "positions_angstrom": [[-12.132, 2.986, 5.5], [-5.816, 2.986, 5.5], [-10.265, -3.475, 5.5], [-5.622, -1.825, 5.874], [-7.488, 4.635, 5.874], [-11.937, -1.825, 5.874], [-4.12, -0.046, 5.765], [-16.751, -0.046, 5.765], [-10.436, -0.046, 5.765], [-9.678, 5.435, 5.924], [-14.127, -1.025, 5.924], [-7.812, -1.025, 5.924], [-12.694, 0.759, 6.163], [-6.379, 0.759, 6.163], [-10.828, -5.702, 6.163], [-8.301, 2.28, 6.201], [-12.75, -4.18, 6.201], [-14.616, 2.28, 6.201], [-10.525, 1.978, 6.999], [-4.21, 1.978, 6.999], [-8.659, -4.482, 6.999], [-3.294, -1.88, 7.229], [-15.925, -1.88, 7.229], [-9.61, -1.88, 7.229], [-5.588, -2.216, 8.124], [-7.454, 4.244, 8.124], [-11.903, -2.216, 8.124], [-1.098, -0.646, 8.326], [-13.729, -0.646, 8.326], [-7.413, -0.646, 8.326], [-12.296, 1.18, 8.425], [-5.98, 1.18, 8.425], [-10.429, -5.28, 8.425], [-9.702, 0.144, 8.519], [-3.387, 0.144, 8.519], [-16.018, 0.144, 8.519], [-8.284, 1.981, 8.674], [-12.733, -4.479, 8.674], [-14.599, 1.981, 8.674], [-10.09, 3.539, 8.74], [-14.54, -2.922, 8.74], [-8.224, -2.922, 8.74], [-12.357, 3.192, 9.642], [-6.042, 3.192, 9.642], [-10.491, -3.268, 9.642], [-5.157, -0.655, 9.914], [-17.788, -0.655, 9.914], [-11.472, -0.655, 9.914], [-9.212, 5.444, 10.673], [-13.687, -1.074, 10.66], [-7.396, -0.999, 10.662], [-9.25, 0.43, 10.758], [-2.887, 0.444, 10.742], [-15.535, 0.383, 10.779], [-7.784, 2.295, 10.974], [-12.307, -4.095, 10.974], [-14.171, 2.3, 10.946], [-11.39, 1.333, 11.446], [-5.02, 1.292, 11.473], [-9.483, -5.124, 11.416], [-10.135, 3.255, 11.07], [-14.599, -3.22, 11.069], [-8.304, -3.162, 11.064], [-4.022, -1.878, 11.555], [-16.754, -1.916, 11.604], [-10.37, -1.857, 11.589], [-8.19, 4.166, 12.471], [-12.589, -2.246, 12.455], [-6.293, -2.275, 12.325], [-6.935, 0.542, 12.41], [-11.427, -5.773, 12.372], [-13.355, 0.546, 12.364], [-9.765, 0.207, 14.31], [-3.367, -0.044, 14.357], [-15.97, 0.042, 14.282], [-11.625, 1.617, 14.028], [-5.288, 1.387, 14.201], [-9.65, -4.885, 14.119], [-10.111, 3.485, 13.928], [-14.742, -3.092, 14.104], [-8.272, -2.947, 14.185], [-13.791, 2.381, 13.926], [-7.426, 2.281, 14.17], [-11.854, -4.028, 14.039], [-4.192, -2.249, 13.957], [-6.242, 4.313, 14.135], [-10.52, -2.088, 14.128], [-6.22, -0.928, 14.225], [-8.271, 5.83, 14.236], [-12.592, -0.659, 14.244], [-10.404, 5.392, 12.703], [-14.921, -1.246, 12.726], [-8.582, -1.127, 12.769], [-9.197, 1.738, 12.783], [-13.768, -4.766, 12.836], [-7.466, -4.68, 12.804], [-24.98, 2.781, 16.4], [-22.424, 3.74, 16.484], [-19.883, 4.696, 16.448], [-17.336, 5.647, 16.455], [-25.498, 0.206, 16.428], [-22.973, 1.163, 16.478], [-20.406, 2.128, 16.477], [-17.867, 3.083, 16.399], [-15.273, 4.077, 16.395], [-23.476, -1.433, 16.437], [-20.903, -0.443, 16.436], [-18.359, 0.525, 16.44], [-15.8, 1.471, 16.406], [-13.211, 2.451, 16.352], [-21.442, -3.049, 16.356], [-18.847, -2.08, 16.386], [-16.297, -1.127, 16.467], [-13.746, -0.152, 16.444], [-19.364, 7.295, 16.458], [-27.56, 1.79, 16.406], [-26.044, 1.617, 18.572], [-23.47, 2.586, 18.601], [-20.907, 3.547, 18.615], [-18.353, 4.512, 18.604], [-15.778, 5.483, 18.576], [-23.991, 0.002, 18.584], [-21.415, 0.955, 18.603], [-18.861, 1.927, 18.591], [-16.302, 2.909, 18.573], [-13.731, 3.869, 18.569], [-21.944, -1.629, 18.564], [-19.379, -0.67, 18.582], [-16.81, 0.328, 18.563], [-14.256, 1.304, 18.557], [-11.691, 2.254, 18.598], [-19.907, -3.238, 18.552], [-17.339, -2.267, 18.599], [-22.954, 5.173, 18.608], [-20.407, 6.131, 18.58], [-17.822, 7.092, 18.582], [-25.002, 2.774, 20.754], [-22.44, 3.744, 20.754], [-19.878, 4.712, 20.754], [-17.316, 5.682, 20.754], [-25.519, 0.19, 20.754], [-22.957, 1.159, 20.754], [-20.395, 2.128, 20.754], [-17.833, 3.098, 20.754], [-15.271, 4.066, 20.754], [-23.473, -1.425, 20.754], [-20.911, -0.456, 20.754], [-18.349, 0.513, 20.754], [-15.787, 1.482, 20.754], [-13.225, 2.452, 20.754], [-21.428, -3.04, 20.754], [-18.866, -2.071, 20.754], [-16.304, -1.102, 20.754], [-13.742, -0.133, 20.754], [-19.362, 7.297, 20.754], [-27.564, 1.806, 20.754], [-26.028, 1.59, 22.909], [-23.466, 2.559, 22.909], [-20.904, 3.528, 22.909], [-18.342, 4.497, 22.909], [-15.78, 5.466, 22.909], [-23.983, -0.025, 22.909], [-21.421, 0.944, 22.909], [-18.859, 1.913, 22.909], [-16.297, 2.882, 22.909], [-13.735, 3.851, 22.909], [-21.938, -1.64, 22.909], [-19.376, -0.671, 22.909], [-16.814, 0.298, 22.909], [-14.252, 1.267, 22.909], [-11.689, 2.236, 22.909], [-19.892, -3.255, 22.909], [-17.33, -2.286, 22.909], [-22.95, 5.143, 22.909], [-20.388, 6.112, 22.909], [-17.826, 7.081, 22.909]]}, "notes_on_the_results": {"warnings": ["The ceramic itself would cleave for less than the work of adhesion, at 3.30 J/m²."]}, "run_times": ["search of a film's placings with PET-MAD (176 atoms): 142 s on 16 vCPUs (Intel Xeon).", "r²SCAN+rVV10 relaxation of a slab, 5 runs (80 to 176 atoms): 103 to 928 s each on 16 vCPUs (AMD EPYC)."]}